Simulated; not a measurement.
{"formula": "In0.244Al0.756As", "space_group": "F-43m", "property": "random alloy", "of": {"alloy": "In1-xAlxAs", "x": 0.756}, "method": {"name": "r²SCAN+rVV10 on a special quasirandom cell of 90 atoms, at 0 K and without the entropy of mixing; the gap is HSE06's without spin–orbit coupling, self-consistent on one k-point, plus what a dense mesh adds in the end members, and with degenerate band edges averaged", "program": "The DFT code, and icet 4.0 for the arrangement", "known_error": "In our tests on 14 alloys of tetrahedral semiconductors, the gap (with spin–orbit coupling, where that was calculated) was on average 0.2 eV narrower than the measured one (mostly at low temperature); outside the nitrides the bowing was on average 0.1 eV off, and usually too small; and six alloys' interaction parameters lay on average 0.03 eV from those fitted to phase diagrams, usually above."}, "notes": ["The gap with spin–orbit coupling is HSE06's, less the 0.10 eV that the coupling takes from the end members' gaps in r²SCAN+rVV10, in proportion.", "The distances are means over each shared site's 4 nearest atoms.", "The formation energy is relative to fcc Al, fcc In and grey As.", "Our list of phases has no other structure of this formula, so none was compared."], "values": {"band_gap_eV": 2.07, "band_gap_with_spin_orbit_eV": 1.97, "gap_type": "indirect", "valence_top_at": "Γ", "conduction_bottom_at": "X", "least_direct_gap_eV": 2.22, "bowing_at_this_x_eV": 0.12, "end_members_gaps_in_this_structure_eV": {"InAs": 0.43, "AlAs": 2.08}, "mixing_energy_meV_per_atom": 7.8, "interaction_parameter_eV_per_shared_site": 0.084, "formation_energy_eV_per_atom": -0.539, "density_g_per_cm3": 4.29, "volume_Å3_per_atom": 23.9, "volume_above_vegards_law_percent": -0.3, "mean_nearest_neighbour_distances_Å": {"In–As": 2.61, "Al–As": 2.46}}, "structure": {"cell": {"a": 5.761}, "sites": [[{"In": 0.244, "Al": 0.756}, "4a", 0, 0, 0], ["As", "4c", 0.25, 0.25, 0.25]], "relaxed_in": "r²SCAN+rVV10", "starting_structure": "one between the relaxed InAs and AlAs, both begun in the structure of InAs, which is a measured one from the Crystallography Open Database"}, "ground_state": {"method": "r²SCAN+rVV10", "program": "dft", "energy_above_hull_meV_per_atom": 8}, "notes_on_the_results": {"notes": ["The bowing is of the gap from Γ to X, which is 2.14 eV in InAs and 2.08 in AlAs.", "The structure is the supercell's average, in InAs's symmetry, and the atoms lie up to 0.24 Å from its sites. A learned potential took the relaxation's first steps, and DFT finished it."]}, "run_times": {"this_property": ["The learned potential PET-MAD, first guess at the structure, which DFT may not use, 2 runs (2 atoms): 10 to 11 s each on 4 vCPUs.", "r²SCAN+rVV10 single point, 8 runs (2 atoms): from 2 s (6×6×6 k-mesh, light settings) to 12 s (6×6×6 k-mesh, spin-polarised) on 4 vCPUs, summing to 38 s.", "r²SCAN+rVV10 relaxation, 2 runs (2 atoms, 4 steps): 3 s (6×6×6 k-mesh) and 22 s (12×12×12 k-mesh) on 4 vCPUs.", "r²SCAN+rVV10 relaxation (90 atoms, 2×2×2 k-mesh, 4 steps): 5.3 min on 16 vCPUs (AMD EPYC).", "r²SCAN+rVV10 single point with band energies, 9 runs (2 atoms): from 1 s (6×6×6 k-mesh, bands at 12 k-points) to 5 s (7×7×7 k-mesh, bands at 8 k-points) on 4 vCPUs, summing to 22 s.", "r²SCAN+rVV10 single point with band energies (90 atoms, 1 k-point, bands at 8 k-points): 5.7 min on 16 vCPUs (AMD EPYC).", "The learned potential PET-MAD, relaxations of the shaken end members, with the choice of their supercell (90 atoms): 28 s on 4 vCPUs (Intel Xeon).", "HSE06 single point with band energies, 4 runs (2 atoms, bands at 3 k-points): from 7 s (45 k-points) to 27 s (7×7×7 k-mesh) on 16 vCPUs (AMD EPYC), summing to 64 s.", "icet and the learned potential PET-MAD, search for a special quasirandom structure, and its relaxation to start DFT from (90 atoms): 25 s on 4 vCPUs (Intel Xeon).", "r²SCAN+rVV10+SOC single point with band energies, 2 runs (2 atoms, 45 k-points, bands at 3 k-points): 5 to 7 s each on 4 vCPUs (AMD EPYC).", "HSE06 single point with unfolded bands (90 atoms, 1 k-point, bands at 3 k-points): 42 min on 16 vCPUs (AMD EPYC).", "Together these used 15 vCPU-hours.", "Its runs, timed or not, include those on its pure end members."]}}